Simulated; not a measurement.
{"property": "XPS core-level shifts at a defect", "host": "wurtzite BeO", "formula": "BeO", "space_group": "P6_3mc", "defect": "an interstitial H", "symbol": "H_i(-1)", "charge": -1, "series": ["Core-level shifts of the host's atoms around an interstitial guest in wurtzite BeO"], "method": "Every value is calculated by DFT, and not measured, in the plane-wave PAW program VASP 6.6.1. The cell has 224 sites, on a lattice from r²SCAN in our DFT code, with one mean-value k-point, a cutoff of 410 eV and the PAW files Be_GW, H and O. The start is the lowest state of this charge in an earlier search of many sites, shapes and spins, in r²SCAN and HSE06. Its relaxation is in the meta-GGA r²SCAN, as a closed shell. That state's bonds, charges and core levels are used to choose at most three atoms, within 5.5 Å of the defect. On that structure, r²SCAN, the screened hybrid HSE06 and the GGA PBEsol give each one's binding energy as the difference of two total energies (ΔSCF), without and with a whole core hole. Its electron leaves the cell, the valence electrons relax, and the atoms and the other core electrons are held. The hole has no spin, and there is no spin–orbit coupling. Such an energy holds a constant of the PAW file, so only its shift is given, from a reference in the same supercell. Our own code aligns each cell with the perfect one by its far atoms' core levels, and takes out the potential of a charged defect's images, as Kumagai and Oba's point charges (Phys. Rev. B 89, 195205) in the crystal's calculated static permittivity. Bader charges are from critic2, with the smooth valence density summed in the whole density's basins, so they can differ from all-electron ones. The warm-ups start from neutral atoms' density, which in a charged cell draws a harmless warning from VASP's mixer (BRMIX).", "definitions": "A positive shift is to a higher binding energy. It's that between two peaks of one sample, with one Fermi level, in the limit of few defects. A defect that moves the Fermi level also moves all the peaks together, which isn't counted. A charged defect's own potential is counted, with no screening by free carriers or by a nearby defect of the other sign. The initial-state part is from the Kohn–Sham core level in the ground state, and the screening part is the rest, which is negative where the electrons screen the hole better than at the reference. The final state is the one that an SCF with a closed shell reached, and there are no satellites, widths or intensities. Few atoms lie beside a dilute defect, so a shift doesn't show that its peak could be seen. A small v is a vacancy.", "lab_check": "This method missed its lab check, whose mark was a mean miss of 25%. On 36 shifts of a host's atom with one or two known bonds changed, r²SCAN's mean miss was 0.63 eV, or 56% of the measured shifts' mean size (59% in HSE06 and 52% in PBEsol). Of the 34 that were measured at 0.3 eV or more, it gave 33 the right sign and 1 almost no shift, but it gave the smaller shift of Si–H in silicon the wrong sign. All are lines of O, C, Si, Ge or As, so no metal's line was checked, and none was measured at a lone defect in a bulk crystal. They are of the same bond at a surface, at an interface or in a film, where its strain, screening and charge differ. Our shift was too large in 13 of the 14 where our defect was charged (mostly O–H), and too small in 15 of the 22 where it was neutral. On 6 shifts between two forms of a guest, mostly in heavily doped or implanted samples, r²SCAN's mean miss was 2.55 eV (89%), with every sign right. Most of that miss is from two shifts in SiO₂ between forms of opposite charge, which it made about 2.5 times too large.", "known_error": "In our tests in r²SCAN, a cell about twice as large moved 35 shifts at 16 charged defects by a mean 0.02 eV (1.5% of their mean size) and at most 0.08, and 12 shifts at 6 neutral ones by a mean 0.04 eV (6%) and at most 0.15, at a deep defect in silicon. A cutoff of 600 eV with harder PAW files for the light elements moved 20 shifts by a mean 0.01 eV (0.7%). Like atoms' core levels in the perfect cells differ by up to 0.04 eV, and mostly by under 0.01, so a shift of under 0.1 eV means little. Searching 61 defects again, with three times the random moves, found a lower state at 7 of their 183 stable charges (4%).", "notes": ["H has no core level.", "For Be 1s, r²SCAN's initial-state shifts are rough, and so are its screening parts. The whole shifts aren't affected."], "lines": [{"line": "Be 1s", "atom": "Be4", "which": "the Be whose bonds the defect changes most, or one of several such, which is on or near a site of its own, 1.4 Å from the nearest part of the defect", "neighbours_in_r²SCAN": "1 H at 1.43 Å and 4 O at 1.68 to 1.85 Å", "Bader_charge_in_r²SCAN_e": 1.72, "against": "the line of Be in the perfect crystal", "shift_eV": {"r²SCAN": -0.89, "HSE06": -0.84, "PBEsol": -0.9}, "agreement_between_methods": "The three methods agree on the sign. They span 0.06 eV, or 7% of their mean size.", "alignment_and_images_included_in_r²SCAN_eV": -0.47, "reference_sites_in_r²SCAN": [{"neighbours": "4 O at 1.64 to 1.65 Å", "Bader_charge_e": 1.72}]}, {"line": "O 1s", "atom": "O10", "which": "of the O at and around the defect, the one with the largest initial-state shift, which is on or near a site of its own, 2.0 Å from the nearest part of the defect", "neighbours_in_r²SCAN": "4 Be at 1.58 to 1.68 Å", "Bader_charge_in_r²SCAN_e": -1.72, "against": "the line of O in the perfect crystal", "shift_eV": {"r²SCAN": -1.14, "HSE06": -1.15, "PBEsol": -1.12}, "agreement_between_methods": "The three methods agree on the sign. They span 0.03 eV, or 3% of their mean size.", "parts_in_r²SCAN_eV": {"initial_state": -1.08, "screening": -0.06}, "alignment_and_images_included_in_r²SCAN_eV": -0.47, "reference_sites_in_r²SCAN": [{"neighbours": "4 Be at 1.64 to 1.65 Å", "Bader_charge_e": -1.72}]}, {"line": "Be 1s", "atom": "Be17", "which": "of the Be at and around the defect, the one with the largest initial-state shift, which is on or near a site of its own, 3.2 Å from the nearest part of the defect", "neighbours_in_r²SCAN": "4 O at 1.58 to 1.67 Å", "Bader_charge_in_r²SCAN_e": 1.72, "against": "the line of Be in the perfect crystal", "shift_eV": {"r²SCAN": -0.74, "HSE06": -0.75, "PBEsol": -0.73}, "agreement_between_methods": "The three methods agree on the sign. They span 0.02 eV, or 3% of their mean size.", "parts_in_r²SCAN_eV": {"screening": 0.0}, "alignment_and_images_included_in_r²SCAN_eV": -0.45, "reference_sites_in_r²SCAN": [{"neighbours": "4 O at 1.64 to 1.65 Å", "Bader_charge_e": 1.72}]}], "structure_in_r²SCAN": {"shape": "One H lies between the sites, with 3 Be at 1.43 Å.", "largest_force_eV_per_Å": 0.02, "triplet_above_the_closed_shell_at_this_structure_and_k_point_eV": 7.07, "nearest_and_most_shifted_atoms": {"columns": "atom, x, y and z (Å from the defect's middle), Bader charge (e), and initial-state shift (eV; Be 1s and O 1s) from its own site in the perfect crystal, or for one of the defect's own atoms from its reference", "rows": ["H1 0.000 0.000 0.000 -0.81 –", "Be2 -1.164 0.672 -0.476 +1.72 -0.55", "Be3 0.000 -1.344 -0.475 +1.72 -0.55", "Be4 1.164 0.672 -0.476 +1.72 -0.55", "O5 1.388 0.801 1.212 -1.72 -0.82", "O6 -1.389 0.801 1.212 -1.72 -0.82", "O7 0.000 -1.603 1.212 -1.72 -0.82", "O8 -1.450 -0.837 -1.157 -1.72 -1.08", "O9 1.450 -0.837 -1.157 -1.72 -1.08", "O10 0.000 1.674 -1.157 -1.72 -1.08", "Be11 0.000 1.550 1.687 +1.72 -0.50", "Be12 -1.343 -0.776 1.688 +1.72 -0.50", "Be13 1.344 -0.777 1.687 +1.72 -0.50", "Be14 1.366 -0.789 -2.746 +1.72 -0.73", "Be15 -1.366 -0.789 -2.746 +1.72 -0.73", "Be16 0.000 1.578 -2.746 +1.72 -0.73", "Be17 2.714 -1.567 -0.546 +1.72 -0.74", "O18 2.685 1.550 -1.054 -1.72 -0.89", "O19 -2.685 1.550 -1.054 -1.72 -0.89", "O20 0.000 -3.101 -1.054 -1.72 -0.90"]}, "primitive_cell_Å": ["2.6907 0.0000 0.0000", "-1.3454 2.3303 0.0000", "0.0000 0.0000 4.3706"], "supercell_matrix": [[-3, -5, 1], [-5, -3, -1], [4, 1, -2]], "nearest_image_Å": 12.5}, "run_times": ["r²SCAN relaxation in VASP, with core levels and a triplet's single point (225 atoms): 532 s on 16 vCPUs (AMD EPYC).", "r²SCAN relaxation of the perfect cell in VASP, with core levels (224 atoms): 248 s on 16 vCPUs (AMD EPYC).", "r²SCAN single point in VASP, and its Bader charges in critic2, 2 runs (224 to 225 atoms): 171 to 473 s each on 16 vCPUs (AMD EPYC).", "r²SCAN single points without a core hole and with each, in VASP, from a semilocal warm-up, 3 runs (224 to 225 atoms): 400 to 676 s each on 16 vCPUs (AMD EPYC).", "HSE06 single point without a core hole, in VASP, from a semilocal warm-up, 2 runs (224 to 225 atoms): 819 to 876 s each on 16 vCPUs (AMD EPYC, Intel Xeon).", "HSE06 single point with a core hole, in VASP, from a semilocal warm-up, 5 runs (224 to 225 atoms): 675 to 1,322 s each on 16 vCPUs (AMD EPYC).", "PBEsol single points without a core hole and with each, in VASP, from a semilocal warm-up, 3 runs (224 to 225 atoms): 211 to 614 s each on 16 vCPUs (AMD EPYC).", "PBEsol single point without a core hole, in VASP, from a semilocal warm-up (224 atoms): 63 s on 16 vCPUs (AMD EPYC)."]}